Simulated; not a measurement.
{"formula": "KNa2P3O9", "space_group": "P-1", "property": "point defect", "of": {"defect": "K on Na's site", "site": ["Na", "2i", 0.2851, 0.2166, 0.4869]}, "method": {"name": "r²SCAN supercell at one k-point, searched from several starting structures in PBEsol, corrected for its size, and set against HSE06's band edges", "program": "VASP 6.6.1, with our DFT code for the band edges and the permittivity, and pydefect 0.10.1 for the correction"}, "notes": ["O₂ is taken as no richer than at 1000 K and 1 bar, and all else is at 0 K.", "An electron that might trap itself beside it wasn't sought. Only the nearest neighbours are listed, so longer bonds may be left out. HSE06 often makes so wide a gap too narrow, by a few tenths of an eV or, in the widest, by over 2 eV, so levels may lie further from one edge or both than is given, and one just inside the true gap may be missed. The edges' error also passes into the formation energies of charged states, and of those with a shallow or localised carrier.", "The remaining notes are on the crystal's structure and ground state.", "The gap in r²SCAN is typically 20 to 30% too narrow, by our tests."], "caution": "Some of these results are doubtful; see the notes after them.", "values": {"host_band_gap_eV": 7.16, "stable_charges": [0], "transition_levels": [], "formation_energy_with_fermi_level_at_valence_band_top_eV": {"0": 0.32}, "formation_energy_with_fermi_level_in_mid_gap_eV": 0.32, "growth_for_these_energies": {"favours_the_defect": "most", "chemical_potentials_from_elements_at_0_K_eV": {"K": -3.45, "Na": -3.22}, "in_equilibrium_with": ["solid NaPO₃ from the Materials Project", "solid KNaP₂O₆ (structure by analogy)"]}}, "structure": {"cell": {"a": 6.728, "b": 6.878, "c": 9.449, "alpha": 86.91, "beta": 70.04, "gamma": 75.55}, "sites": [["K", "2i", 0.1588, 0.4648, 0.1628], ["Na", "2i", 0.2274, 0.9273, 0.8294], ["Na", "2i", 0.2851, 0.2166, 0.4869], ["P", "2i", 0.237, 0.7448, 0.4763], ["P", "2i", 0.2931, 0.9547, 0.1942], ["P", "2i", 0.3746, 0.3877, 0.7811], ["O", "2i", 0.0623, 0.6496, 0.5671], ["O", "2i", 0.1492, 0.8723, 0.3503], ["O", "2i", 0.1576, 0.0042, 0.0963], ["O", "2i", 0.248, 0.2659, 0.7386], ["O", "2i", 0.2583, 0.5785, 0.8697], ["O", "2i", 0.3326, 0.867, 0.548], ["O", "2i", 0.3943, 0.1067, 0.2294], ["O", "2i", 0.4317, 0.5682, 0.3662], ["O", "2i", 0.479, 0.7483, 0.1264]], "relaxed_in": "r²SCAN", "starting_structure": "a measured one from the Crystallography Open Database"}, "ground_state": {"method": "r²SCAN", "program": "our DFT code", "energy_above_hull_meV_per_atom": 1, "magnetic_order": "none"}, "notes_on_the_results": {"notes": ["Charges from +2 to −2 were calculated, in a supercell of 90 atoms whose images lie 10.8 Å apart. There, at one mean-value k-point, away from Γ, VASP relaxed 16 defect structures with PBEsol, and then, with r²SCAN, the best at each charge that the defect held. A relaxation stops, often at its first step in the second functional, once it is predicted to gain under 4 meV more in the first or 8 meV in the second, and that gain is counted. One that runs out of steps may have up to 50 meV left. The size correction (after Kumagai and Oba) uses a static permittivity of 5.4 to 6.7 by axis. Of two sites it is on the one that is lowest at a charge of 0, by 0.12 eV in PBEsol. Its other charges were started only there, and on another site its levels may differ.", "Aligned by the mean electrostatic potential, HSE06's valence-band top lies 0.84 eV below r²SCAN's, and its conduction-band bottom 0.29 eV above r²SCAN's, whose gap is 6.02 eV with the supercell's settings. Unless it is said below, a deep level stays put while those edges move, so its depth changes by that edge's shift.", "At a charge of 0, it has 9 O at 2.62 to 3.14 Å, where Na had 9 O at 2.34 to 3.21 Å. At a charge of +1 the defect has the localised hole. It is shared by two O, which close from 2.57 to 2.37 Å and hold 59% and 31% of its orbital.", "These energies put the crystal 1 meV per atom above its competing phases of other formulas, which is within the functional's error, so it is taken as level with them, which narrows the chemical potentials' range or fixes them.", "The following capture's numbers are only for information, and aren't settled, since the energy of one of its two charges isn't. At a charge of +1 the defect can capture an electron from the conduction-band bottom, which frees 5.84 eV. The atoms then move, by 3.3 amu^½ Å in mass-weighted distance, and give 1.54 eV to phonons, so the emission peaks at 4.30 eV. Of that relaxation, 0.49 eV is the correction for the cell's size, mostly for the ions' polarisation beyond it. The motion and its forces are only those within the cell. By the forces that set off that motion, the phonons' mean energy is 82 meV, and so the Huang–Rhys factor is 19. That makes the band 0.84 eV wide at half its height in the cold, and 0.87 eV at 300 K. The two states' parabolas cross 3.0 eV up, which is the classical barrier to capture without light. Any error in HSE06's gap passes into these energies.", "A hole traps itself beside it by 1.32 eV, and in the perfect crystal by 1.23 eV, so the defect hardly binds it, and the energy and levels at a charge of +1 aren't counted.", "These numbers aren't settled, and are only for information. With the Fermi level at the valence-band top, the formation energy came out at −1.00 eV at a charge of +1. A localised carrier's energy is from an orbital of the distorted cell without it, and moves with its band edge from r²SCAN to HSE06. Counted from the valence-band top, the runs put the level (+1/0) at 1.32 eV."], "on_the_method": {"known_error": "This sort of defect wasn't checked systematically, but donors' levels deeper than 0.1 eV were 0.4 eV from measured ones on average, and anion vacancies' 0.6 eV; formation energies were 0.5 eV off for Schottky and Frenkel pairs, nearly all in halides, and a like calculation of neutral oxygen vacancies was 0.8 eV off."}}, "run_times": {"this_property": ["Our DFT code, r²SCAN single point (30 atoms, 24 k-points): 23 s on 4 vCPUs (AMD EPYC).", "Our DFT code, HSE06 single point with band energies (30 atoms, 18 k-points, bands at 3 k-points): 2.1 min on 16 vCPUs (AMD EPYC).", "Our DFT code, r²SCAN single point with band energies (30 atoms, 60 k-points, bands at 4 k-points): 13 s on 16 vCPUs (AMD EPYC).", "Our DFT code, r²SCAN DFPT Γ-point phonons, permittivity and Born charges with their ground state (30 atoms, 24 k-points, further k-points of its own for the field's response): 87 s on 16 vCPUs (AMD EPYC).", "pydefect, finite-size charge corrections, 20 runs: 2 to 4 s each on 4 vCPUs, summing to 56 s.", "Its runs, timed or not, include those on the perfect crystal, and any on an element, but not those behind its hull of competing phases."]}}